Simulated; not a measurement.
{"formula": "Hf2ZrNiPd3As4", "space_group": "Pm", "property": "Bader charges", "method": {"name": "r²SCAN, with Bader's analysis of the density", "program": "our DFT code", "known_error": "In our tests on over 100 crystals, our DFT code's and VASP's mean charges of an element differed by 0.01 e in the median, and by about 0.3 e at most, in perchlorates, where our DFT code's match a calculation with all the electrons."}, "notes": ["Sites are numbered by element in the order of the structure's list, and are given only where an element's atoms differ by 0.05 e or more.", "A Bader charge is not an oxidation state: in a salt it's usually smaller, and in an alloy it also counts how the atoms share the space.", "Our own script averages the atoms' charges, and gives any maximum of the density on a bond between two like atoms of a non-metal or metalloid to those atoms.", "Electrons between the atoms, as in an electride, count as an atom's unless the density has a maximum there.", "The values leave out spin–orbit coupling."], "values": {"mean_charges_e": {"Hf": 1.74, "Zr": 1.66, "Ni": -0.13, "Pd": -0.52, "As": -0.86}, "charges_of_unlike_sites_e": {"Pd1": -0.39, "Pd2": -0.61, "Pd3": -0.57, "As1": -0.67, "As2": -0.86, "As3": -1.02, "As4": -0.89}, "mean_basin_volumes_Å3": {"Hf": 13.8, "Zr": 13.7, "Ni": 13.0, "Pd": 18.0, "As": 20.9}}, "structure": {"cell": {"a": 6.59, "b": 3.882, "c": 7.515, "beta": 90.2}, "sites": [["Hf", "1a", 0, 0, 0], ["Hf", "1b", 0.4368, 0.5, 0.5178], ["Zr", "1a", 0.5108, 0, 0.1364], ["Ni", "1a", 0.5954, 0, 0.7663], ["Pd", "1a", 0.1071, 0, 0.3856], ["Pd", "1b", 0.3427, 0.5, 0.8834], ["Pd", "1b", 0.8141, 0.5, 0.2577], ["As", "1a", 0.203, 0, 0.7011], ["As", "1a", 0.7157, 0, 0.4665], ["As", "1b", 0.2191, 0.5, 0.1981], ["As", "1b", 0.7335, 0.5, 0.9147]], "relaxed_in": "r²SCAN", "starting_structure": "a calculated one from the Open Quantum Materials Database"}, "ground_state": {"method": "r²SCAN", "program": "our DFT code", "energy_above_hull_meV_per_atom": 18, "magnetic_order": "none"}, "run_times": {"this_property": ["Our DFT code, r²SCAN single point with Bader charges (11 atoms, 450 k-points): 40 s on 16 vCPUs (AMD EPYC)."]}}